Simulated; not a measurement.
{"material": "amorphous Ta₈₅W₁₅ oxide", "nominal_atomic_percent": {"O": 72.03, "Ta": 23.78, "W": 4.2}, "how_its_cells_were_made": "The learned potential PET-MAD-S 1.6 cooled 6 melts of about 101 atoms (starting temperature 4100 to 4400 K) at 90 to 97 K/ps, with its pressure corrected to DFT's, to 45% of their starting temperature, and then to 300 K in a few ps. VASP, in r²SCAN+rVV10 without spin, then relaxed each glass's atoms and volume at 0 K. Springs kept the hot anions from pairing. So fast a quench leaves more disorder than a real glass has, and the composition may really crystallise or unmix.", "cell": "Number 5 of 6. One cell's values scatter about the glass's.", "atoms_in_the_cell": {"O": 72, "Ta": 24, "W": 4}, "structure": {"method": "A learned potential's quench, last relaxed in r²SCAN+rVV10 by our DFT code.", "cubic_cell_side_angstrom": 11.505, "positions_angstrom": {"O": [[10.04, 9.73, 2.17], [10.83, 2.76, 8.55], [6.19, 2.02, 6.73], [0.19, 11.43, 3.65], [1.86, 4.15, 5.35], [2.89, 7.1, 8.67], [8.48, 0.23, 1.34], [11.23, 6.84, 0.05], [11.45, 9.54, 11.31], [4.22, 4.98, 4.31], [9.14, 7.37, 1.34], [9.98, 2.25, 2.59], [9.1, 0.21, 3.9], [0.97, 8.19, 2.23], [5.54, 11.38, 0.99], [7.4, 10.97, 6.11], [10.15, 10.04, 5.64], [2.55, 6.84, 5.56], [11.16, 1.13, 6.1], [5.51, 1.43, 3.05], [6.64, 8.41, 1.15], [8.35, 3.51, 7.64], [2.1, 11.36, 6.13], [1.95, 4.78, 7.93], [8.21, 8.31, 5.02], [10.84, 3.99, 6.19], [7.93, 3.62, 1.71], [5.46, 8.68, 9.41], [5.03, 9.81, 6.91], [0.01, 5.38, 9.52], [6.38, 4.13, 9.6], [0.39, 8.25, 9.06], [11.5, 6.59, 4.24], [6.72, 3.43, 4.29], [1.51, 2.77, 0.3], [8.93, 6.23, 6.39], [3.53, 7.81, 3.46], [9.34, 4.92, 4.02], [6.49, 5.64, 0.61], [10.55, 3.1, 11.17], [0.08, 0.86, 1.13], [2.11, 5.51, 2.91], [9.38, 9.53, 8.97], [2.83, 0.5, 1.67], [7.75, 7.57, 10.27], [7.6, 10.06, 10.99], [4.95, 7.35, 6.62], [0.1, 6.58, 6.88], [3.66, 1.48, 11.06], [4.23, 0.52, 8.01], [9.03, 1.1, 8.04], [8.74, 5.25, 11.07], [1.13, 2.98, 3.1], [6.77, 11.02, 8.56], [6.56, 5.38, 6.88], [2.93, 9.74, 8.27], [3.65, 2.62, 5.04], [8.92, 2.41, 5.15], [5.15, 0.27, 5.3], [6.24, 6.86, 4.52], [11.12, 4.72, 1.47], [4.4, 3.81, 7.34], [10.42, 0.2, 10.23], [1.15, 9.17, 4.93], [8.11, 2.4, 10.59], [7.33, 8.28, 7.62], [3.63, 3.12, 2.3], [0.38, 10.72, 7.82], [2.11, 2.04, 7.66], [1.58, 0.02, 9.9], [7.22, 10.11, 3.18], [5.65, 2.78, 0.51]], "Ta": [[7.44, 9.37, 9.25], [4.36, 6.77, 4.77], [9.91, 2.34, 6.79], [4.21, 8.35, 8.11], [10.57, 5.07, 11.15], [7.11, 3.76, 11.47], [6.55, 3.78, 7.77], [8.38, 10.17, 4.81], [11.11, 10.02, 9.42], [7.1, 10.46, 1.33], [4.51, 1.48, 1.39], [1.94, 0.97, 0.05], [8.5, 3.37, 3.55], [9.69, 1.8, 9.68], [1.6, 7.63, 4.05], [2.29, 11.5, 7.97], [0.02, 2.89, 1.57], [10.17, 0.12, 2.37], [7.23, 7.1, 6.17], [11.01, 8.34, 1.15], [5.42, 2.1, 4.8], [1.02, 6.58, 8.47], [0.3, 10.93, 5.42], [10.48, 5.67, 5.55]], "W": [[5.69, 11.45, 7.05], [2.7, 3.56, 6.91], [2.67, 4.0, 3.57], [7.59, 7.07, 0.45]]}}, "density": {"method": "The volume that VASP's r²SCAN+rVV10 gave after the learned potential's quench.", "known_error": "It was 4% from the measured density (root mean square) in 45 oxide glasses and dense films.", "g_per_cm3": 6.79}, "thermal_conductivity": {"method": "Calculated by the harmonic theory of Allen and Feldman, in r²SCAN+rVV10 without spin, by our plane-wave PAW DFT code. That relaxed the cell's atoms again at its volume, to 0.003 eV/Å, and found its force constants by perturbation theory, at 500 eV and Γ. They were interpolated to 4×4×4 wavevectors, with the long-ranged forces of the Born charges. A mode's diffusivity sums its couplings to the others by the heat flux, and we gave that sum's delta function a Gaussian's standard deviation of 1.1 meV, which is four spacings of the lower half of the modes. The modes have Bose–Einstein statistics, and the structure is frozen at every temperature. Anharmonicity, the long free paths of sound waves, any electrons' heat and a film's interfaces are left out.", "known_error": "It usually reads low, and it failed its check on films. For about 55 bulk oxide glasses at room temperature, it gave a median 0.8 of the measured value, and 0.65 to 1.1 for eight in ten. About a quarter of those were measured as diffusivities, which we multiplied by our own heat capacities. For 19 oxide and nitride films the median was 0.8 too, but that range was 0.5 to 1.6, and it predicted the changes between one laboratory's films no better than assuming none. In–Zn and In–Ga–Zn oxides read 0.45 to 0.75, and no oxide of Hf or Zr could be checked. Other temperatures are nearly unchecked, and the cold values can be much lower still, as Si₃N₄'s was at 100 K.", "at_300_k_w_per_m_k": 0.615, "along_x_y_and_z_at_300_k_w_per_m_k": [0.599, 0.658, 0.587], "by_temperature_w_per_m_k": {"100 K": 0.341, "150 K": 0.446, "200 K": 0.52, "250 K": 0.574, "300 K": 0.615, "400 K": 0.67, "500 K": 0.703, "600 K": 0.725}}, "dielectric_response": {"method": "Perturbation theory in r²SCAN+rVV10 by our DFT code, on a shifted 2×2×2 mesh, with the ions' part from the harmonic modes at Γ. One soft mode can dominate that part in a cell.", "known_error": "These weren't themselves checked against measurements. In 356 oxide cells both constants were a median 2% above those of a method in VASP, whose static constant erred by about 25% against measured oxides. That one was 1.6 to 1.8 times too high for five of nine films with much La or Zr, and only 0.4 to 0.6 of the four highest measured constants, those of Nb₂O₅, SrTa₂O₆, LaLuO₃ and a bismuth borate.", "electronic_dielectric_constant": 4.01, "static_dielectric_constant": 18.8, "mean_born_charges_e": {"O": -2.44, "Ta": 6.34, "W": 5.96}}, "run_times": ["r²SCAN+rVV10 relaxation, perturbation theory with a field and Allen–Feldman sums in our DFT code (100 atoms): 580 s on 16 vCPUs (AMD EPYC)."]}